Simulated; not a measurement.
{"formula": "Ti2CuH2", "space_group": "I4/mmm", "property": "orbital make-up of the electronic states", "method": {"name": "r²SCAN, with Löwdin's projections of the states", "program": "our DFT code", "known_error": "In our tests on 61 crystals, our DFT code and VASP agreed within 0.05 eV on a centre and 1 point on a share nine times in ten, but another choice of orbitals often changes a share by 10 to 60% of itself, and typically moves a centre by 0.1 eV, or by 0.3 for an early metal's d and 0.7 for a metal's p."}, "notes": ["Our DFT code projects the states on free atoms' orbitals, made orthogonal by Löwdin's method, and our own script averages over energy, so counts and shares are approximate.", "A shell's centre is the mean energy of the middle 80% of its filled states, over all its element's atoms, and its marks are the means around their 10% and 90% points. Its count includes its share of the bonds, so a formally empty shell has one too.", "Energies are from the Fermi level, and states are counted down to −12 eV, or −17 for Ti 3d. A shell may have gaps between its marks, so its centre is a mean and needn't be a level. Weight in a distant band can pull a mark far out, and the centre too.", "Densities of states are of both spins, and are converged to about 5%, except beside narrow peaks and in dips. Those at the Fermi level are averaged over about 0.1 eV, so beside a steep edge they take in its tail.", "The rest of the states lies in shells that aren't named, such as most elements' outer s, or in no orbital, as between the atoms. Most metals' empty p shells aren't projected on, so their neighbours' counts and shares take in part of that weight."], "caution": "The crystal's structure or ground state is in some doubt; see the notes after the results.", "structure": {"cell": {"a": 3.115, "c": 10.305}, "sites": [["Ti", "4e", 0, 0, 0.3556], ["Cu", "2a", 0, 0, 0], ["H", "4d", 0, 0.5, 0.25]], "relaxed_in": "r²SCAN", "starting_structure": "a calculated one from the Open Quantum Materials Database"}, "values": {"filled_shells": {"Ti 3d": {"electrons_per_atom": 3.0, "centre_eV": -2.28, "lower_mark_eV": -6.0, "upper_mark_eV": -0.3}, "Cu 3d": {"electrons_per_atom": 9.6, "centre_eV": -3.45, "lower_mark_eV": -4.0, "upper_mark_eV": -2.6}, "H 1s": {"electrons_per_atom": 1.2, "centre_eV": -6.57, "lower_mark_eV": -8.8, "upper_mark_eV": -4.0}}, "states_at_the_fermi_level_per_eV_per_atom": 0.48, "mean_states_per_eV_per_atom_in_ranges_from_the_fermi_level": {"−1.5 to 0 eV": 0.5, "−0.3 to 0 eV": 0.48, "0 to 0.3 eV": 0.52, "0 to 1.5 eV": 0.79}, "shares_at_the_fermi_level_percent": {"Ti 3d": 87, "Cu 3d": 4, "H 1s": 1, "the rest": 8}, "states_at_the_fermi_level_per_eV_per_atom_of_its_element": {"Ti 3d": 1.05, "Cu 3d": 0.11, "H 1s": 0.008}}, "ground_state": {"method": "r²SCAN", "program": "our DFT code", "energy_above_hull_meV_per_atom": 53, "magnetic_order": "antiferromagnetic"}, "notes_on_the_results": {"notes": ["Within 1.5 eV of the Fermi level the density of states, per eV and atom and averaged over about 0.1 eV, is highest (1.36) at +0.70 eV. It stays above half of that from +0.28 to +0.97 eV. Within 1.5 eV of the Fermi level it is lowest (0.42) at −1.35 eV.", "The remaining notes are on the crystal's structure and ground state.", "Only some starts reach its moments, and DFT often gives such a metal moments that the real one lacks, so this one's may not be real."]}, "run_times": {"this_property": ["Our DFT code, r²SCAN single point with density of states (10 atoms, 484 k-points, 3,087-point k-mesh for the density of states, spin-polarised): 13 s on 16 vCPUs (AMD EPYC)."]}}